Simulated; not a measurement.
{"material": "BaTi₀.₅Ge₀.₅O₃/LaGa₀.₅In₀.₅O₃ on LaScO₃(001)", "family": "junctions of perovskite oxides", "design": {"substrate": "LaScO3", "face": "001", "first": "BaTi0.5Ge0.5O3", "second": "LaGa0.5In0.5O3"}, "junction": "BaTi₀.₅Ge₀.₅O₃/LaGa₀.₅In₀.₅O₃ on LaScO₃(001)", "structure": "perovskite", "substrate": "LaScO₃", "face": "(001)", "method": {"program": "dft", "version": "0.2.0 for most permittivities and relaxations of superlattices", "settings": "PAW at 520 eV. Each layer is relaxed in r²SCAN as a strained bulk crystal. Its band edges are those of a dielectric-dependent hybrid, which is PBE0 with its share of exact exchange set once to the inverse of the layer's electronic permittivity in r²SCAN. r²SCAN adds the shifts from a finer k-mesh and from spin–orbit coupling. The potentials at the atoms of an r²SCAN superlattice line up the two layers, whose middles are held while the interfaces relax, and the barriers are the mean of its two interfaces'."}, "check_against_measurements": {"summary": "The barrier for holes was compared with five measured junctions (Schafranek et al., 2011; Treske et al., 2015; Baniecki et al., 2017; Kim et al., 2019; Hoffmann et al., 2026), which are too few for a verdict. Two of the five are photoemission values that their authors think 0.3 and 0.4 eV too small, and two more junctions were left out since laboratories disagree. Its mean error was 0.58 eV in a value, more than the measured values' mean size of 0.34 eV, and 0.43 eV in a change between two junctions, which beats predicting no change (0.73 eV) only through one of the five. Two barriers calculated as 1.1 eV were measured as 0.16 and 0.30 eV, and one calculated as −0.54 eV as 0.15 eV. HSE06, which hadn't been chosen beforehand, did better on the same five, with 0.37 eV in a value and 0.16 eV in a change. The barrier for electrons did worse than predicting no change, with a mean error of 1.2 eV on six junctions, whose values were derived from valence offsets and gaps, or from tunnelling fits that their authors call underestimates (Kim et al., 2017 and 2019; Cho et al., 2021). Alloys and the gaps are unchecked.", "properties": {"barrier for holes": {"bar": "missed, with too few cases, an error in a change of 0.43 eV, against a bar of 0.35 and 0.73 for predicting no change, and an error in a value of 0.58 eV, against a bar of 0.17", "least_change_taken_as_resolved": "0.75 eV"}}, "failed": {"barrier for electrons": "an error in a change of 0.83 eV, against a bar of 0.13 and 0.27 for predicting no change"}}, "warnings": "An alloy is one small ordered cell, the interfaces are undoped, and the atoms don't vibrate. Whether a layer could be grown, or would relax its strain, separate or take another structure, is untested. Each bulk layer keeps a centre of inversion, so a ferroelectric is calculated unpolarised. The superlattice's free planes can polarise. In five junctions with a titanate, barring their moves in the plane changed the r²SCAN line-up by up to 0.05 eV. Relaxed in the DFT code's r²SCAN, eleven alloys' lattice constants lay from 0.1% below to 0.8% above the interpolated ones, so an alloy's strains can be out by that much. Two B cations in equal amounts are in rock-salt order, whose gap may be far from a random alloy's. The layers share an AO plane at one interface and a BO₂ plane at the other, and the barriers are the mean of the two. Those planes leave no charge even where the cations' valences differ, so any electron gas is left out.", "definitions": "The barrier for electrons is the second layer's conduction edge less the first's, and that for holes is the first's valence edge less the second's. Of the four methods, the last is the result, and the only one that the check against measurements speaks of. The substrate only sets the lattice in the plane. Strain is positive under tension, against a lattice that in an alloy is interpolated linearly between calculated ones.", "barriers_from_the_first_layer_into_the_second_eV": {"r²SCAN": {"electrons": 1.019, "holes": 0.158}, "HSE06": {"electrons": 0.971, "holes": 0.086}, "dielectric-dependent hybrid": {"electrons": 1.03, "holes": 0.273}, "that hybrid with spin–orbit coupling": {"electrons": 1.033, "holes": 0.269}}, "calculated_alignment": "straddling (type I)", "layers": [{"material": "BaTi₀.₅Ge₀.₅O₃", "is_an_ordered_model_of_an_alloy": true, "strains_along_the_cell_vectors_in_the_plane_percent": [2.47, 2.47], "principal_strains_in_the_plane_percent": [2.47, 2.47], "strain_along_the_growth_percent": -2.15, "mean_bonds_A": {"Ti–O": 2.022, "Ge–O": 1.971}, "mean_B_O_B_angles_degrees": {"in the plane": 180.0, "across the plane": 180.0}, "electronic_permittivity_r2scan": 5.25, "share_of_exact_exchange": 0.19, "orbitals_of_the_edges_r2scan": {"valence": {"O 2p": 0.996}, "conduction": {"O 2s": 0.149, "O 2p": 0.058, "Ti 4s": 0.012, "Ti 3d": 0.527, "Ge 4s": 0.251}}, "gap_eV": {"r²SCAN": 2.71, "HSE06": 3.742, "dielectric-dependent hybrid": 3.931, "that hybrid with spin–orbit coupling": 3.93}, "structure_before_relaxing_A": {"symbols": ["O", "O", "O", "O", "O", "O", "O", "O", "O", "O", "O", "O", "Ti", "Ge", "Ge", "Ti", "Ba", "Ba", "Ba", "Ba"], "cell": [[5.733, 0.0, 0.0], [0.0, 5.733, 0.0], [0.0, 0.0, 7.797173]], "positions": [[1.289925, 1.576575, -0.194942], [4.156425, 1.289925, 0.194942], [1.576575, 4.443075, -0.194942], [4.443075, 4.156425, 0.194942], [0.286631, 0.0, 1.949293], [2.579869, 2.8665, 1.949293], [1.289925, 1.576575, 4.093529], [4.156425, 1.289925, 3.703644], [1.576575, 4.443075, 4.093529], [4.443075, 4.156425, 3.703644], [-0.286631, 0.0, 5.84788], [3.153131, 2.8665, 5.84788], [0.0, 0.0, 0.0], [2.8665, 2.8665, 0.0], [0.0, 0.0, 3.898586], [2.8665, 2.8665, 3.898586], [2.8665, 0.0, 1.949293], [0.0, 2.8665, 1.949293], [2.8665, 0.0, 5.84788], [0.0, 2.8665, 5.84788]]}, "structure_after_relaxing_A": {"symbols": ["O", "O", "O", "O", "O", "O", "O", "O", "O", "O", "O", "O", "Ti", "Ge", "Ge", "Ti", "Ba", "Ba", "Ba", "Ba"], "cell": [[5.733, 0.0, 0.0], [0.0, 5.733, 0.0], [4.1e-05, 0.0, 7.741682]], "positions": [[1.446999, 1.446973, 7.741679], [4.286035, 1.446951, 3.1e-05], [1.447007, 4.286049, 7.741651], [4.286042, 4.286027, 3e-06], [2e-06, -2.3e-05, 1.973229], [2.866519, 2.866477, 1.897612], [1.419555, 1.419549, 3.870872], [4.313479, 1.419527, 3.870838], [1.419562, 4.313473, 3.870844], [4.313486, 4.313451, 3.87081], [5.733039, 2.3e-05, 5.768453], [2.866522, 2.866523, 5.84407], [-0.0, 0.0, -0.0], [2.8665, 2.8665, -0.0], [2.1e-05, 0.0, 3.870841], [2.866521, 2.8665, 3.870841], [2.866499, -8e-06, 1.935427], [2.1e-05, 2.866492, 1.935414], [2.866542, 8e-06, 5.806255], [2e-05, 2.866508, 5.806268]]}}, {"material": "LaGa₀.₅In₀.₅O₃", "is_an_ordered_model_of_an_alloy": true, "strains_along_the_cell_vectors_in_the_plane_percent": [1.04, 1.04], "principal_strains_in_the_plane_percent": [1.04, 1.04], "strain_along_the_growth_percent": -0.78, "mean_bonds_A": {"In–O": 2.164, "Ga–O": 2.006}, "mean_B_O_B_angles_degrees": {"in the plane": 151.0, "across the plane": 148.3}, "electronic_permittivity_r2scan": 4.57, "share_of_exact_exchange": 0.219, "orbitals_of_the_edges_r2scan": {"valence": {"O 2p": 0.947, "In 4d": 0.011, "La 5p": 0.029, "La 5d": 0.006}, "conduction": {"O 2s": 0.251, "O 2p": 0.153, "In 5s": 0.24, "Ga 4s": 0.157, "La 5s": 0.019, "La 6s": 0.161, "La 5d": 0.006, "La 4f": 0.013}}, "gap_eV": {"r²SCAN": 3.887, "HSE06": 4.799, "dielectric-dependent hybrid": 5.234, "that hybrid with spin–orbit coupling": 5.232}, "structure_before_relaxing_A": {"symbols": ["O", "O", "O", "O", "O", "O", "O", "O", "O", "O", "O", "O", "In", "Ga", "Ga", "In", "La", "La", "La", "La"], "cell": [[5.733, 0.0, 0.0], [0.0, 5.733, 0.0], [0.0, 0.0, 7.974351]], "positions": [[1.289925, 1.576575, -0.199365], [4.156425, 1.289925, 0.199365], [1.576575, 4.443075, -0.199365], [4.443075, 4.156425, 0.199365], [0.286641, 0.0, 1.993588], [2.579859, 2.8665, 1.993588], [1.289925, 1.576575, 4.18654], [4.156425, 1.289925, 3.787811], [1.576575, 4.443075, 4.18654], [4.443075, 4.156425, 3.787811], [-0.286641, 0.0, 5.980763], [3.153141, 2.8665, 5.980763], [0.0, 0.0, 0.0], [2.8665, 2.8665, 0.0], [0.0, 0.0, 3.987176], [2.8665, 2.8665, 3.987176], [2.8665, 0.0, 1.993588], [0.0, 2.8665, 1.993588], [2.8665, 0.0, 5.980763], [0.0, 2.8665, 5.980763]]}, "structure_after_relaxing_A": {"symbols": ["O", "O", "O", "O", "O", "O", "O", "O", "O", "O", "O", "O", "In", "Ga", "Ga", "In", "La", "La", "La", "La"], "cell": [[5.733, 0.0, 0.0], [0.0, 5.733, 0.0], [-0.036993, 0.0, 7.96145]], "positions": [[1.222426, 1.72452, 7.572691], [3.996675, 1.241187, 0.406202], [1.699332, 4.491813, 7.555247], [4.473581, 4.00848, 0.388759], [0.531456, 0.161888, 2.076124], [2.316548, 3.028388, 1.904601], [1.111679, 1.625313, 4.386927], [4.107422, 1.14198, 3.591966], [1.588585, 4.59102, 4.369483], [4.584329, 4.107687, 3.574523], [5.164551, -0.161888, 5.885326], [3.37946, 2.704612, 6.056848], [-0.0, 0.0, 0.0], [2.8665, 2.8665, 0.0], [-0.018496, 0.0, 3.980725], [2.848004, 2.8665, 3.980725], [2.913085, -0.236153, 1.983531], [-0.065082, 2.630347, 1.997194], [2.782922, 0.236153, 5.977919], [0.028089, 3.102653, 5.964256]]}}], "superlattice": {"thicknesses_A": {"BaTi₀.₅Ge₀.₅O₃": 21.3, "LaGa₀.₅In₀.₅O₃": 25.9}, "atoms_held": [1, 3, 6, 8, 11, 14, 17, 20, 23, 26, 29, 31, 34, 36, 39, 42, 45, 48, 51, 53, 56, 59, 63, 66, 70, 73, 76, 79, 82, 85, 89, 92, 95, 98, 102, 105, 108, 111, 115, 118], "structure_before_relaxing_A": {"symbols": ["O", "O", "O", "O", "O", "O", "O", "O", "O", "O", "O", "O", "O", "O", "O", "O", "O", "O", "O", "O", "O", "O", "O", "O", "O", "O", "O", "O", "O", "O", "O", "O", "O", "Ti", "Ti", "Ti", "Ge", "Ge", "Ge", "Ge", "Ge", "Ti", "Ti", "Ti", "Ba", "Ba", "Ba", "Ba", "Ba", "Ba", "Ba", "Ba", "Ba", "Ba", "Ba", "O", "O", "O", "O", "O", "O", "O", "O", "O", "O", "O", "O", "O", "O", "O", "O", "O", "O", "O", "O", "O", "O", "O", "O", "O", "O", "O", "O", "O", "O", "O", "O", "O", "O", "O", "O", "O", "O", "O", "In", "In", "In", "Ga", "Ga", "Ga", "Ga", "Ga", "Ga", "Ga", "In", "In", "In", "La", "La", "La", "La", "La", "La", "La", "La", "La", "La", "La", "La", "La"], "cell": [[5.733, 0.0, 0.0], [0.0, 5.733, 0.0], [-0.120114, 0.0, 47.164338]], "positions": [[1.446958, 1.446973, -3e-06], [1.446999, 1.446973, 7.741679], [1.44704, 1.446973, 15.483361], [4.286076, 1.446951, 7.741713], [4.286117, 1.446951, 15.483395], [1.326851, 4.286049, 47.164307], [1.447007, 4.286049, 7.741651], [1.447048, 4.286049, 15.483333], [4.286083, 4.286027, 7.741685], [4.286124, 4.286027, 15.483367], [2e-06, 5.732977, 1.973229], [4.3e-05, 5.732977, 9.714911], [8.4e-05, 5.732977, 17.456593], [2.866519, 2.866477, 1.897612], [2.86656, 2.866477, 9.639294], [2.866601, 2.866477, 17.380976], [1.419555, 1.419549, 3.870872], [1.419596, 1.419549, 11.612554], [1.419637, 1.419549, 19.354236], [4.313479, 1.419527, 3.870838], [4.31352, 1.419527, 11.61252], [4.313561, 1.419527, 19.354202], [1.419562, 4.313473, 3.870844], [1.419603, 4.313473, 11.612526], [1.419644, 4.313473, 19.354208], [4.313486, 4.313451, 3.87081], [4.313527, 4.313451, 11.612492], [4.313568, 4.313451, 19.354174], [3.9e-05, 2.3e-05, 5.768453], [8e-05, 2.3e-05, 13.510135], [2.866522, 2.866523, 5.84407], [2.866563, 2.866523, 13.585752], [2.866604, 2.866523, 21.327434], [-0.0, -0.0, -0.0], [4.1e-05, -0.0, 7.741682], [8.2e-05, -0.0, 15.483364], [2.866541, 2.8665, 7.741682], [2.866582, 2.8665, 15.483364], [2.1e-05, -0.0, 3.870841], [6.2e-05, -0.0, 11.612523], [0.000103, -0.0, 19.354205], [2.866521, 2.8665, 3.870841], [2.866562, 2.8665, 11.612523], [2.866603, 2.8665, 19.354205], [2.866499, 5.732992, 1.935427], [2.86654, 5.732992, 9.677109], [2.866581, 5.732992, 17.418791], [2.1e-05, 2.866492, 1.935414], [6.2e-05, 2.866492, 9.677096], [0.000103, 2.866492, 17.418778], [2.866542, 8e-06, 5.806255], [2.866583, 8e-06, 13.547937], [2e-05, 2.866508, 5.806268], [6.1e-05, 2.866508, 13.54795], [0.000102, 2.866508, 21.289632], [1.250283, 1.72452, 22.891229], [1.21329, 1.72452, 30.852679], [1.176297, 1.72452, 38.814129], [3.987539, 1.241187, 23.68619], [3.950546, 1.241187, 31.64764], [3.913553, 1.241187, 39.60909], [3.996675, 1.241187, 0.406202], [1.727189, 4.491813, 22.873785], [1.690196, 4.491813, 30.835235], [1.653203, 4.491813, 38.796685], [4.464445, 4.00848, 23.668747], [4.427452, 4.00848, 31.630197], [4.390459, 4.00848, 39.591647], [4.473581, 4.00848, 0.388759], [0.52232, 0.161888, 25.356112], [0.485327, 0.161888, 33.317562], [0.448334, 0.161888, 41.279012], [2.307412, 3.028388, 25.184589], [2.270419, 3.028388, 33.146039], [2.233426, 3.028388, 41.107489], [1.102543, 1.625313, 27.666915], [1.06555, 1.625313, 35.628365], [1.028557, 1.625313, 43.589815], [4.098286, 1.14198, 26.871954], [4.061293, 1.14198, 34.833404], [4.0243, 1.14198, 42.794854], [1.579449, 4.59102, 27.649471], [1.542456, 4.59102, 35.610921], [1.505463, 4.59102, 43.572371], [4.575193, 4.107687, 26.854511], [4.5382, 4.107687, 34.815961], [4.501207, 4.107687, 42.777411], [5.192408, 5.571112, 21.203864], [5.155415, 5.571112, 29.165314], [5.118422, 5.571112, 37.126764], [5.081429, 5.571112, 45.088214], [3.370324, 2.704612, 29.336836], [3.333331, 2.704612, 37.298286], [3.296338, 2.704612, 45.259736], [-0.009136, -0.0, 23.279988], [-0.046129, -0.0, 31.241438], [-0.083122, -0.0, 39.202888], [2.857364, 2.8665, 23.279988], [2.820371, 2.8665, 31.241438], [2.783378, 2.8665, 39.202888], [2.8665, 2.8665, 0.0], [-0.027632, -0.0, 27.260713], [-0.064625, -0.0, 35.222163], [-0.101618, -0.0, 43.183613], [2.838868, 2.8665, 27.260713], [2.801875, 2.8665, 35.222163], [2.764882, 2.8665, 43.183613], [2.903949, 5.496847, 25.263519], [2.866956, 5.496847, 33.224969], [2.829963, 5.496847, 41.186419], [5.658782, 2.630347, 25.277182], [5.621789, 2.630347, 33.238632], [5.584796, 2.630347, 41.200082], [2.810779, 0.236153, 21.296457], [2.773786, 0.236153, 29.257907], [2.736793, 0.236153, 37.219357], [2.6998, 0.236153, 45.180807], [0.018953, 3.102653, 29.244244], [-0.01804, 3.102653, 37.205694], [-0.055033, 3.102653, 45.167144]]}, "structure_after_relaxing_A": {"symbols": ["O", "O", "O", "O", "O", "O", "O", "O", "O", "O", "O", "O", "O", "O", "O", "O", "O", "O", "O", "O", "O", "O", "O", "O", "O", "O", "O", "O", "O", "O", "O", "O", "O", "Ti", "Ti", "Ti", "Ge", "Ge", "Ge", "Ge", "Ge", "Ti", "Ti", "Ti", "Ba", "Ba", "Ba", "Ba", "Ba", "Ba", "Ba", "Ba", "Ba", "Ba", "Ba", "O", "O", "O", "O", "O", "O", "O", "O", "O", "O", "O", "O", "O", "O", "O", "O", "O", "O", "O", "O", "O", "O", "O", "O", "O", "O", "O", "O", "O", "O", "O", "O", "O", "O", "O", "O", "O", "O", "O", "In", "In", "In", "Ga", "Ga", "Ga", "Ga", "Ga", "Ga", "Ga", "In", "In", "In", "La", "La", "La", "La", "La", "La", "La", "La", "La", "La", "La", "La", "La"], "cell": [[5.733, 0.0, 0.0], [0.0, 5.733, 0.0], [-0.120114, 0.0, 47.164338]], "positions": [[1.289802, 1.409001, 46.850583], [1.446999, 1.446973, 7.741679], [1.459647, 1.490817, 15.475288], [4.286076, 1.446951, 7.741713], [4.265433, 1.500458, 15.499806], [1.33267, 4.317021, 46.836109], [1.447007, 4.286049, 7.741651], [1.39166, 4.358141, 15.466242], [4.286083, 4.286027, 7.741685], [4.334993, 4.354528, 15.487639], [0.110173, 5.737153, 1.948859], [4.3e-05, 5.732977, 9.714911], [0.016833, 5.72798, 17.501972], [2.807946, 2.864181, 1.902075], [2.86656, 2.866477, 9.639294], [2.812007, 2.921528, 17.33809], [1.45626, 1.447464, 3.870748], [1.419596, 1.419549, 11.612554], [1.399761, 1.345257, 19.491734], [4.364533, 1.40124, 3.81967], [4.31352, 1.419527, 11.61252], [4.243164, 1.454269, 19.271727], [1.481737, 4.273267, 3.871003], [1.419603, 4.313473, 11.612526], [1.410533, 4.387904, 19.513203], [4.374409, 4.359492, 3.821496], [4.313527, 4.313451, 11.612492], [4.234343, 4.306028, 19.325651], [0.019941, 0.004527, 5.753457], [8e-05, 2.3e-05, 13.510135], [2.881549, 2.865707, 5.852789], [2.866563, 2.866523, 13.585752], [3.03192, 2.753018, 21.248496], [-0.085764, 0.054178, -0.063153], [4.1e-05, 0.0, 7.741682], [0.003921, -0.112022, 15.466231], [2.866541, 2.8665, 7.741682], [2.865923, 2.733637, 15.489672], [-0.103037, 0.024289, 3.845169], [6.2e-05, 0.0, 11.612523], [0.075624, 0.004883, 19.362664], [2.735005, 2.86977, 3.837166], [2.866562, 2.8665, 11.612523], [3.010381, 2.9021, 19.390849], [2.844529, 5.743317, 1.915147], [2.86654, 5.732992, 9.677109], [2.865929, 5.727585, 17.406539], [-0.033644, 2.892197, 1.918306], [6.2e-05, 2.866492, 9.677096], [0.034924, 2.840462, 17.424906], [2.860534, 0.001079, 5.803706], [2.866583, 8e-06, 13.547937], [-0.034194, 2.87292, 5.802508], [6.1e-05, 2.866508, 13.54795], [0.044311, 2.893737, 21.333357], [1.422172, 1.560034, 23.085816], [1.21329, 1.72452, 30.852679], [1.173868, 1.723501, 38.821802], [4.09581, 1.260181, 23.557633], [3.950546, 1.241187, 31.64764], [3.910517, 1.243181, 39.635347], [4.364751, 1.399867, 0.01177], [1.818037, 4.500506, 22.952727], [1.690196, 4.491813, 30.835235], [1.652347, 4.491747, 38.802979], [4.458609, 4.013214, 23.63432], [4.427452, 4.00848, 31.630197], [4.383117, 4.009487, 39.621064], [4.330376, 4.342105, -0.003049], [0.51485, 0.119807, 25.386373], [0.485327, 0.161888, 33.317562], [0.425981, 0.147637, 41.290134], [2.349198, 3.034971, 25.213941], [2.270419, 3.028388, 33.146039], [2.232234, 3.024222, 41.117217], [1.104517, 1.631964, 27.654359], [1.06555, 1.625313, 35.628365], [0.96609, 1.659883, 43.55957], [4.103824, 1.135441, 26.847088], [4.061293, 1.14198, 34.833404], [3.983276, 1.080965, 42.878538], [1.592798, 4.590977, 27.672009], [1.542456, 4.59102, 35.610921], [1.550669, 4.626022, 43.559956], [4.6076, 4.083207, 26.865011], [4.5382, 4.107687, 34.815961], [4.534564, 4.062888, 42.889494], [5.385419, 5.753868, 21.159672], [5.15512, 5.576424, 29.166149], [5.118422, 5.571112, 37.126764], [5.252188, 5.64047, 45.159316], [3.378132, 2.698887, 29.342511], [3.333331, 2.704612, 37.298286], [3.160066, 2.74196, 45.241676], [0.057973, -0.070321, 23.30195], [-0.046129, 0.0, 31.241438], [-0.089119, -0.00172, 39.20838], [2.853435, 2.843318, 23.312975], [2.820371, 2.8665, 31.241438], [2.781868, 2.865092, 39.207013], [2.868039, 2.928173, -0.047302], [-0.025548, -0.014871, 27.266844], [-0.064625, 0.0, 35.222163], [-0.073184, -0.015783, 43.207202], [2.859826, 2.876641, 27.272143], [2.801875, 2.8665, 35.222163], [2.730489, 2.835395, 43.183995], [2.907784, 5.52543, 25.207591], [2.866956, 5.496847, 33.224969], [2.820665, 5.485945, 41.212535], [5.692748, 2.603462, 25.288325], [5.621789, 2.630347, 33.238632], [5.576127, 2.618984, 41.235068], [2.871402, 0.1517, 21.290692], [2.774585, 0.238076, 29.253185], [2.736793, 0.236153, 37.219357], [2.739749, 0.123765, 45.238309], [0.02929, 3.104044, 29.237784], [-0.01804, 3.102653, 37.205694], [-0.119224, 3.014466, 45.228384]]}}, "run_times": ["r²SCAN relaxation of a strained layer in the DFT code, 4 runs (20 atoms): 25 to 150 s each on 16 vCPUs (AMD EPYC, Intel Xeon).", "r²SCAN bands and permittivity of a strained layer in the DFT code (20 atoms): 250 s on 16 vCPUs (AMD EPYC).", "r²SCAN, HSE06, dielectric-dependent hybrid and spin–orbit levels of a strained layer in the DFT code, 2 runs (20 atoms): 183 to 230 s each on 16 vCPUs (Intel Xeon).", "r²SCAN bands and permittivity of a strained layer in the DFT code (20 atoms): 119 s on 16 vCPUs (Intel Xeon).", "r²SCAN relaxation of the superlattice (120 atoms): 427 s on 16 vCPUs (AMD EPYC)."]}